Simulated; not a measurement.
{"formula": "AgCrSnS4", "space_group": "Imma", "property": "orbital make-up of the electronic states", "method": {"name": "r²SCAN, with Löwdin's projections of the states", "program": "our DFT code", "known_error": "In our tests on 61 crystals, our DFT code and VASP agreed within 0.05 eV on a centre and 1 point on a share nine times in ten, but another choice of orbitals often changes a share by 10 to 60% of itself, and typically moves a centre by 0.1 eV, or by 0.3 for an early metal's d and 0.7 for a metal's p."}, "notes": ["Our DFT code projects the states on free atoms' orbitals, made orthogonal by Löwdin's method, and our own script averages over energy, so counts and shares are approximate.", "A shell's centre is the mean energy of the middle 80% of its filled states, over all its element's atoms, and its marks are the means around their 10% and 90% points. Its count includes its share of the bonds, so a formally empty shell has one too.", "Energies are from the valence-band top, and states are counted down to −12 eV, or −17 for Cr 3d, Sn 5s, Sn 5p and S 3p. A shell may have gaps between its marks, so its centre is a mean and needn't be a level. Weight in a distant band can pull a mark far out, and the centre too.", "The shares of the highest filled and the lowest empty state are means over any states that are degenerate with them. Those within 0.3 eV can differ, since a flatter band nearby can outweigh that state.", "The rest of the states lies in shells that aren't named, such as most elements' outer s, or in no orbital, as between the atoms. Most metals' empty p shells aren't projected on, so their neighbours' counts and shares take in part of that weight.", "These states are calculated without spin–orbit coupling, which would split Sn 5p.", "The remaining notes are on the crystal's structure and ground state.", "r²SCAN can choose the wrong magnetic order, or give one to a crystal that really has none."], "caution": "The crystal's structure or ground state is in some doubt; see the notes after the results.", "values": {"filled_shells": {"Ag 4d": {"electrons_per_atom": 9.8, "centre_eV": -3.11, "lower_mark_eV": -4.5, "upper_mark_eV": -1.2}, "Cr 3d": {"electrons_per_atom": 4.6, "centre_eV": -2.16, "lower_mark_eV": -5.2, "upper_mark_eV": -0.9}, "Sn 5s": {"electrons_per_atom": 1.2, "centre_eV": -8.01, "lower_mark_eV": -14.0, "upper_mark_eV": -4.0}, "Sn 5p": {"electrons_per_atom": 1.9, "centre_eV": null, "lower_mark_eV": null, "upper_mark_eV": -2.1}, "S 3p": {"electrons_per_atom": 4.7, "centre_eV": -2.94, "lower_mark_eV": -5.4, "upper_mark_eV": -0.7}}, "shares_within_0.3_eV_of_the_valence_band_top_percent": {"S 3p": 70, "Ag 4d": 19, "Cr 3d": 7, "Sn 5p": 1, "the rest": 3}, "shares_within_0.3_eV_of_the_conduction_band_bottom_percent": {"S 3p": 35, "Sn 5s": 27, "Cr 3d": 23, "Ag 4d": 3, "Sn 5p": 2, "the rest": 10}, "shares_of_the_highest_filled_state_percent": {"S 3p": 77, "Ag 4d": 20, "the rest": 2}, "shares_of_the_lowest_empty_state_percent": {"S 3p": 30, "Sn 5s": 27, "Cr 3d": 24, "Ag 4d": 3, "Sn 5p": 2, "the rest": 15}}, "structure": {"cell": {"a": 7.307, "b": 7.547, "c": 10.439}, "sites": [["Ag", "4e", 0, 0.25, 0.6419], ["Cr", "4c", 0.25, 0.25, 0.25], ["Sn", "4a", 0, 0, 0], ["S", "8h", 0, 0.0354, 0.2434], ["S", "8i", 0.2403, 0.25, 0.0166]], "relaxed_in": "r²SCAN", "starting_structure": "a calculated one from the Materials Project"}, "ground_state": {"method": "r²SCAN", "program": "our DFT code", "energy_above_hull_meV_per_atom": 0, "magnetic_order": "antiferromagnetic"}, "notes_on_the_results": {"notes": ["Part of Sn 5p lies far down, among the s bands, which pull its lower mark down to −13.2 eV, and can pull its centre too, which comes out at −6.38 eV, so neither is given as a value.", "The remaining notes are on the crystal's structure and ground state.", "Without a U, the gap in r²SCAN of a compound with moments on an open d shell can be several times too narrow."]}, "run_times": {"this_property": ["Our DFT code, r²SCAN single point with density of states (28 atoms, 48 k-points, 384-point k-mesh for the density of states, spin-polarised): 80 s on 16 vCPUs (AMD EPYC)."]}}